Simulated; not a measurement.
{"property": "capture of carriers at a defect's level", "host": "cubic BN", "formula": "BN", "space_group": "F-43m", "defect": "an interstitial N", "symbol": "N_i", "level": "(0/-1)", "series": ["Capture at the levels of N_i in cubic BN", "Capture at the (0/-1) level of N_i in cubic BN, alone and with a neighbouring defect", "Capture at the (0/-1) level of interstitials in cubic BN", "Capture at the (0/-1) level of interstitial N, in several hosts"], "method": "Every value is calculated by DFT, and not measured, in our plane-wave PAW DFT code. Each is under its method's name: the screened hybrid HSE06; DD-r²SCAN, which is r²SCAN with a share of 1/ε∞ = 0.224 of unscreened exact exchange; the middle-range hybrid HISS; or plain r²SCAN, whose gap is too narrow. The cell has 216 sites, on r²SCAN's lattice, with one mean-value k-point and smooth cutoffs centred on 480 eV (HSE06 and HISS) and 510 eV (DD-r²SCAN and r²SCAN). Each charge's start came from a search of many sites, shapes and spins in r²SCAN and HSE06. HSE06 relaxed those starts. To find two states that a downhill path joins, one charge's structure is then given the other charge and relaxed. Each method relaxed both states at those spins, and followed each along the line through the minima, with closed shells kept unpolarised. Lower electronic states were searched for at both minima's structures, and not at the other points. The points take a looser SCF tolerance than the default, which moved a test's energy by under 0.2 meV. Where the carrier leaves its orbital on the defect, the difference of the two curves is extended as a straight line. Levels have Kumagai and Oba's correction (Phys. Rev. B 89, 195205), and count from that method's own band edges. The ions beyond the cell are added, as a second vibration that a point charge displaces, to the relaxation energies, Huang–Rhys factors, light, barriers and cross-sections. Cross-sections follow Alkauskas, Yan and Van de Walle (Phys. Rev. B 90, 075202), on each method's anharmonic curves. All take HSE06's electron–phonon coupling with the bands within 26 meV of the edge, uncorrected for the cell's charge, and a point charge's Sommerfeld factor at HSE06's harmonic mean mass. That analysis is by our own code. There is no spin–orbit coupling, dispersion term, vibrational entropy or narrowing of the gap by vibrations.", "lab_check": {"result": "This kind missed most of the marks that were set before it was compared with measurements. Only its levels passed. The figures are HSE06's, mostly for Si, Ge and GaN, and no gate oxide or silicon nitride was checked.", "levels": "Passed in HSE06 and DD-r²SCAN, and missed in the other two. 55 of 57 were found, and missed by 0.13 eV on average (10% of the gap), and by up to 0.67. DD-r²SCAN's missed by 0.13, HISS's by 0.18 and r²SCAN's by 0.28. Differences within a host missed by 0.14 eV, which is 90% of their mean size, though those over 0.2 eV had the right sign in 93% of pairs. The only three in oxides (Ga₂O₃ and ZnO) were all about 0.4 eV too shallow (34 to 71% of their depth). HSE06's gaps of GaN and AlN are 8% too narrow, and the other hybrids' 5 to 16% too wide. Oxides' gaps may be further off.", "relaxation_energies": "Missed. 20 were too large by 0.17 eV on average (53% of the measured mean), as an offset and not a factor, and the other hybrids' were larger still. In GaN about 0.07 eV of that comes from how the measured ones are defined. Changes within a host were good to 28%, and those over 0.1 eV had the right sign in 96% of pairs. Ten phonon energies were 37% too low, largely as they leave out the ions beyond the cell.", "light": "Missed. All 16 energies were too low, by 0.45 eV on average (17%; DD-r²SCAN's missed by 12% and HISS's by 11%) and by up to 1.3 in ZnO, though changes over 0.2 eV within a host all had the right sign. Ten widths in GaN were within 11% on average, but their order was unreliable.", "cross_sections": "Missed badly. 30 of 44 got a value. The 16 that release under three times their relaxation energy were off by a median factor of 10, and by up to 10⁵. The other 14 were off by a median factor of about 6,000, and by up to 10¹⁰ or more, nearly all too low, as were all 7 at attractive centres.", "barriers": "Missed. The cross-sections' own had a value for only 11, which missed by 0.02 eV on average, or as much as their size. Of the 16 classical barriers on the curves, 8 were under 0.1 eV, and the rest were 0.12 to 2.3 eV. So a high barrier or a small cross-section here doesn't show that the real capture is slow."}, "known_error": "A random sample, of 69 levels of 25 defects, was repeated in HSE06 in a cell about twice as large, at one k-point. In gaps over 2 eV the levels moved by 0.3% of the gap on average, the relaxation energies by 1.5% of their mean and the barriers by 5% of theirs. In narrower gaps those were 1.3%, 7% and 27%, the last mostly in a few cases. Cross-sections typically moved under twofold, but at worst by over 10⁵ (in Ge). By the later, fuller set of those repeats, about one in nine distances between the minima, and one in seven Huang–Rhys factors, moved by 10% or more. Searching 26 crossings in all coordinates changed their barriers by about 20% of their mean, and lowered 5 by over 0.1 eV. In a small cell, VASP's HSE06 repeated 172 sums of the two relaxation energies to 0.3% of their mean in the wider gaps, and to 0.5% in the narrower. In one more it ended in another electronic state, and was 55% higher. A barrier that rests on an extended curve is rough. Searching 47 defects again, with three times the random moves, found a state that was over 0.1 eV lower at 5 of their 154 stable charges (3%), all in oxides.", "definitions": "Q is the mass-weighted distance along the straight line from the higher charge's minimum (x = 0) to the lower's (x = 1). A charge's relaxation energy is its energy at the other's structure above its own minimum. Its phonon energy is from the cell's curvature along Q about that minimum, and its Huang–Rhys factor counts the phonons in its relaxation. A barrier on the curves is the least classical energy at which the two states meet, with the carrier at its band's edge. Tunnelling or a crossing off the line can make a real activation energy far lower, and a repulsive centre's field adds to it. Marcus's is (released − λ)²/4λ, for the mean relaxation energy λ, where the two are within twofold. A capture is inverted if it releases more than the final charge's relaxation energy. Light's energies are vertical ones, between the level and that band's edge. They're given where they lie in the gap and both charges keep the carrier on the defect, and don't show that it glows. A width is at half height, for a Gaussian. It takes one vibration along the line for all those in the cell, and so is narrower than they would give wherever soft and stiff ones both take part. A cross-section is for direct capture by many phonons alone, into one final structure, and is the coefficient over √(3kT/m), with the density-of-states mass. It leaves out capture through excited or hydrogen-like states, other vibrations, Auger capture and light, so a real one can be far larger. The carrier is taken to be in its band, though many oxides trap holes by themselves. A host's atom between the sites, with an empty site beside it, has sometimes just swung aside by about 1 Å, with its bonds whole. A small v is a vacancy.", "notes_with_values_in_HSE06_unless_they_name_another_method": ["Some of these results are doubtful; see the notes after them."], "band_gap_eV": {"HSE06": 5.79, "DD-r²SCAN": 6.68, "HISS": 6.65, "r²SCAN": 5.0}, "level_above_valence_band_eV": {"HSE06": 3.33, "DD-r²SCAN": 3.71, "HISS": 3.71, "r²SCAN": 2.79}, "distance_between_the_minima_u½Å": {"HSE06": 0.63, "DD-r²SCAN": 0.64, "HISS": 0.64, "r²SCAN": 0.63}, "longest_move_of_an_atom_Å": {"HSE06": 0.06, "DD-r²SCAN": 0.07, "HISS": 0.07, "r²SCAN": 0.06}, "part_of_each_relaxation_energy_from_ions_beyond_the_cell_eV": 0.15, "states": [{"charge": 0, "net_spin_μB": 1, "structure_in_HSE06": "One N lies 0.63 Å from a 4-fold site of N, with 1 N at 1.26 Å and 2 B at 1.44 Å. Of the host's other atoms, these have drawn apart: B–N from 1.56 to 2.22 Å and B–N from 1.56 to 2.22 Å.", "relaxation_energy_eV": {"HSE06": 0.68, "DD-r²SCAN": 0.63, "HISS": 0.66, "r²SCAN": 0.65}, "phonon_energy_meV": {"HSE06": 107, "DD-r²SCAN": 109, "HISS": 111, "r²SCAN": 105}, "Huang_Rhys_factor": {"HSE06": 5.9, "DD-r²SCAN": 5.3, "HISS": 5.5, "r²SCAN": 5.7}}, {"charge": -1, "net_spin_μB": 0, "structure_in_HSE06": "One N lies 0.65 Å from a 4-fold site of N, with 1 N at 1.31 Å and 2 B at 1.39 Å. Of the host's other atoms, these have drawn apart: B–N from 1.56 to 2.21 Å and B–N from 1.56 to 2.21 Å.", "relaxation_energy_eV": {"HSE06": 0.72, "DD-r²SCAN": 0.76, "HISS": 0.78, "r²SCAN": 0.69}, "phonon_energy_meV": {"HSE06": 109, "DD-r²SCAN": 111, "HISS": 113, "r²SCAN": 107}, "Huang_Rhys_factor": {"HSE06": 6.1, "DD-r²SCAN": 6.4, "HISS": 6.5, "r²SCAN": 6.0}}], "electron_capture": {"reaction": "N_i(0) + e⁻ → N_i(-1)", "centre": "neutral", "energy_released_eV": {"HSE06": 2.46, "DD-r²SCAN": 2.97, "HISS": 2.94, "r²SCAN": 2.2}, "Marcus's_barrier_eV": {"HSE06": 1.11, "DD-r²SCAN": 1.87, "HISS": 1.72, "r²SCAN": 0.88}, "emitted_light_eV": {"HSE06": 1.74, "DD-r²SCAN": 2.21, "HISS": 2.17, "r²SCAN": 1.51}, "its_width_at_0_K_eV": {"HSE06": 0.69, "DD-r²SCAN": 0.71, "HISS": 0.73, "r²SCAN": 0.67}, "absorbed_light_that_frees_the_carrier_eV": {"HSE06": 3.14, "DD-r²SCAN": 3.6, "HISS": 3.61, "r²SCAN": 2.85}, "doubts_on_the_cross_section": "In HSE06 the capture releases over three times its relaxation energy, where one vibration gives far too little, and other routes usually take over. The coupling along the line is very weak, as it is where symmetry forbids it, so other vibrations, or a band just past the edge, may carry the capture.", "direct_multiphonon_cross_section_at_300_K_cm²": {"HSE06": "under 1e-24", "DD-r²SCAN": "under 1e-24", "HISS": "under 1e-24", "r²SCAN": 5e-24}, "in_HSE06": {"coupling_eV_per_u½Å": 0.0004, "coupling_taken_at": "N_i(0)", "Sommerfeld_factor_at_300_K": 1.0}}, "hole_capture": {"reaction": "N_i(-1) + h⁺ → N_i(0)", "centre": "attractive", "energy_released_eV": {"HSE06": 3.33, "DD-r²SCAN": 3.71, "HISS": 3.71, "r²SCAN": 2.79}, "barrier_rests_on_an_extended_curve_in": "HSE06, DD-r²SCAN, HISS and r²SCAN", "barrier_on_the_curves_eV": {"HSE06": "over 2.5", "DD-r²SCAN": "over 2.5", "HISS": "over 2.5"}, "Marcus's_barrier_eV": {"HSE06": 2.48, "DD-r²SCAN": "over 2.5", "HISS": "over 2.5", "r²SCAN": 1.69}, "emitted_light_eV": {"HSE06": 2.65, "DD-r²SCAN": 3.08, "HISS": 3.05, "r²SCAN": 2.15}, "its_width_at_0_K_eV": {"DD-r²SCAN": 0.56, "HISS": 0.57}, "absorbed_light_that_frees_the_carrier_eV": {"HSE06": 4.05, "DD-r²SCAN": 4.47, "HISS": 4.49, "r²SCAN": 3.48}, "doubts_on_the_cross_section": "In HSE06 the capture releases over three times its relaxation energy, where one vibration gives far too little, and other routes usually take over. An attractive centre often captures much faster through its hydrogen-like states.", "direct_multiphonon_cross_section_at_300_K_cm²": {"HSE06": 1.9e-22, "DD-r²SCAN": "under 1e-24", "HISS": "under 1e-24", "r²SCAN": 4.3e-20}, "in_HSE06": {"coupling_eV_per_u½Å": 0.088, "coupling_taken_at": "N_i(0)", "Sommerfeld_factor_at_300_K": 16.0, "coefficient_at_300_K_cm³_per_s": 2.1e-15, "cross_section_cm²": {"150 K": 3.1e-22, "450 K": 2.3e-22}, "its_activation_energy_near_300_K_eV": -0.01}}, "agreement_between_methods": {"the_level_lies": {"in the gap's upper half": "HSE06, DD-r²SCAN, HISS and r²SCAN"}, "the_lower_barrier_on_the_curves_is": {"the electron's": "HSE06, DD-r²SCAN, HISS and r²SCAN"}, "the_electron's_capture_is": {"inverted": "HSE06, DD-r²SCAN, HISS and r²SCAN"}, "the_hole's_capture_is": {"inverted": "HSE06, DD-r²SCAN, HISS and r²SCAN"}, "range_of_λ_among_the_hybrids_as_percent_of_its_mean": 4}, "atoms_in_HSE06": {"orbital_that_takes_the_carrier": "By Löwdin's projections at x = 0.5 and one k-point, which can make like atoms differ, it has 36% on N2 (mostly p) and 36% on N1 (mostly p), and 1% on the half of the atoms that is furthest from the defect.", "bonds_and_near_distances_that_change_most_Å_from_0_to_-1": ["B4–N2 1.439 → 1.394", "B3–N2 1.440 → 1.395", "B2–N1 1.439 → 1.395", "B1–N1 1.439 → 1.395", "N1–N2 1.263 → 1.305", "N3–B2 1.510 → 1.546"], "columns": "atom | place at x = 0, in Å from the defect's middle | move to x = 1, in Å | moments at x = 0 and 1, in μB | Bader charges likewise", "nearest_atoms": ["N1 | 0.00 0.00 0.00 | -0.02 0.00 0.00 | 0.33 0.00 | -1.24 -1.57", "N2 | 1.26 0.00 0.00 | 0.02 0.00 0.00 | 0.33 0.00 | -1.24 -1.57", "B1 | -0.49 0.99 0.92 | 0.00 -0.06 0.01 | 0.03 0.00 | 2.25 2.26", "B2 | -0.49 -0.99 -0.92 | 0.00 0.06 -0.01 | 0.03 0.00 | 2.25 2.26", "B3 | 1.75 0.99 -0.92 | 0.00 -0.06 -0.01 | 0.03 0.00 | 2.26 2.26", "B4 | 1.75 -0.99 0.92 | 0.00 0.06 0.01 | 0.03 0.00 | 2.25 2.26", "N3 | -1.28 -1.89 0.00 | 0.00 0.01 -0.01 | 0.00 0.00 | -2.25 -2.25"]}, "curves_in_HSE06": {"columns": "x | Q in u½Å | the cell's energy in eV above its own minimum, of N_i(0) | of N_i(-1). Brackets mark a point that the curve leaves out, as one charge's electrons are changing their state there or before it, and a dash one that wasn't obtained.", "points": ["-2.17 | -1.38 | 2.599 | 5.444", "-1.59 | -1.01 | 1.399 | 3.701", "-1.04 | -0.66 | 0.600 | 2.325", "-0.51 | -0.32 | 0.140 | 1.273", "0.00 | 0.00 | 0.000 | 0.566", "0.25 | 0.16 | 0.034 | 0.319", "0.50 | 0.32 | 0.137 | 0.142", "0.75 | 0.48 | 0.307 | 0.036", "1.00 | 0.63 | (0.528) | 0.000", "1.50 | 0.95 | (0.922) | 0.141", "2.02 | 1.28 | – | 0.601", "2.56 | 1.62 | – | 1.401", "3.12 | 1.98 | – | 2.600"]}, "host_crystal": {"primitive_cell_Å": ["1.8049 -1.8049 0.0000", "-1.8049 0.0000 -1.8049", "1.8049 1.8049 0.0000"], "supercell_matrix": [[-3, 0, 3], [-3, 0, -3], [-3, -6, -3]], "nearest_image_Å": 10.8, "means_over_directions_in_r²SCAN": {"optical_permittivity": 4.46, "static_permittivity": 6.93, "mean_longitudinal_optical_phonon_meV": 161}, "masses_of_one_band_and_valley_in_HSE06": {"electron": {"density_of_states": 0.41, "harmonic_mean": 0.37}, "hole": {"density_of_states": 1.0, "harmonic_mean": 0.49}}}, "notes_on_the_results": {"notes_with_values_in_HSE06_unless_they_name_another_method": ["In HSE06 and r²SCAN the carrier changes its orbital on the defect between the minima. The curves keep to one orbital, so barriers beyond that change are less sure."]}, "run_times": ["HSE06 relaxation and search for lower electronic states in our DFT code, 3 runs (217 atoms): 18 to 21 s each on one H100.", "HSE06 in our DFT code: both charges' relaxations, the points of both curves, and the searches for lower electronic states (217 atoms): 115 s on one H100.", "HSE06 relaxation of the perfect supercell, and band edges in the primitive cell, in our DFT code (216 atoms): 10 s on one H100.", "HSE06 electron–phonon couplings with the band edges in our DFT code (217 atoms): 82 s on one H100.", "DD-r²SCAN in our DFT code: both charges' relaxations, the points of both curves, and the searches for lower electronic states (217 atoms): 148 s on one H100.", "DD-r²SCAN relaxation of the perfect supercell, and band edges in the primitive cell, in our DFT code (216 atoms): 12 s on one H100.", "HISS in our DFT code: both charges' relaxations, the points of both curves, and the searches for lower electronic states (217 atoms): 157 s on one H100.", "HISS relaxation of the perfect supercell, and band edges in the primitive cell, in our DFT code (216 atoms): 22 s on one H100.", "r²SCAN in our DFT code: both charges' relaxations, the points of both curves, and the searches for lower electronic states (217 atoms): 498 s on 32 vCPUs (AMD EPYC 9755).", "r²SCAN relaxation of the perfect supercell, and band edges in the primitive cell, in our DFT code (216 atoms): 12 s on 32 vCPUs (AMD EPYC 9755)."]}